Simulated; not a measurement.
{"formula": "C12H44Cl6N6O4", "space_group": "P-1", "property": "electric field gradients and quadrupole couplings", "method": {"name": "r²SCAN+rVV10", "program": "dft", "known_error": "In our tests on 74 crystals, 83 quadrupole couplings of various elements lay typically 10% from the measured ones, and within 25% four times in five, though small ones can be far off."}, "notes": ["The gradients are for atoms at rest. Vzz is the tensor's principal value of largest size. A coupling is the size of eQVzz/h, for the isotope's tabulated quadrupole moment Q (Stone, IAEA, INDC(NDS)-0833, 2021). A site's number counts its element's sites in the structure's order.", "Our tests had no ²H, and no ¹⁴N in a molecule. Where water or a CH₃, NH₃ or NH₄ group turns, a measured coupling is an average, and can be far smaller.", "The remaining notes are on the crystal's structure and ground state.", "In a crystal of molecules, the gap in r²SCAN+rVV10 was typically 35 to 45% narrower than by G₀W₀ in our tests."], "caution": "Some of these results are doubtful; see the notes after them.", "structure": {"cell": {"a": 7.245, "b": 8.008, "c": 11.221, "alpha": 87.73, "beta": 77.83, "gamma": 88.61}, "sites": [["C", "2i", 0.0788, 0.1666, 0.2517], ["C", "2i", 0.1098, 0.7679, 0.7699], ["C", "2i", 0.1672, 0.6114, 0.5731], ["C", "2i", 0.2993, 0.7445, 0.5051], ["C", "2i", 0.3245, 0.9453, 0.1884], ["C", "2i", 0.3705, 0.9132, 0.3124], ["H", "2i", 0.0204, 0.3032, 0.8655], ["H", "2i", 0.0285, 0.9177, 0.2339], ["H", "2i", 0.0235, 0.6345, 0.5598], ["H", "2i", 0.0762, 0.1448, 0.3487], ["H", "2i", 0.0691, 0.5142, 0.7503], ["H", "2i", 0.1034, 0.7394, 0.8666], ["H", "2i", 0.1156, 0.0217, 0.1006], ["H", "2i", 0.1177, 0.7891, 0.3873], ["H", "2i", 0.1603, 0.5843, 0.0999], ["H", "2i", 0.1917, 0.2534, 0.2143], ["H", "2i", 0.2214, 0.8582, 0.7384], ["H", "2i", 0.2123, 0.4863, 0.5424], ["H", "2i", 0.2723, 0.8655, 0.5475], ["H", "2i", 0.2975, 0.5746, 0.719], ["H", "2i", 0.2719, 0.3859, 0.9583], ["H", "2i", 0.3029, 0.66, 0.3325], ["H", "2i", 0.3458, 0.833, 0.1352], ["H", "2i", 0.3403, 0.0214, 0.3701], ["H", "2i", 0.4032, 0.5337, 0.9113], ["H", "2i", 0.4173, 0.0414, 0.1389], ["H", "2i", 0.4477, 0.7097, 0.4979], ["H", "2i", 0.4793, 0.1184, 0.7004], ["O", "2i", 0.0713, 0.6306, 0.1702], ["O", "2i", 0.2851, 0.5058, 0.9671], ["N", "2i", 0.1263, 0.005, 0.1916], ["N", "2i", 0.1622, 0.6084, 0.7064], ["N", "2i", 0.2635, 0.7696, 0.3799], ["Cl", "2i", 0.1665, 0.1628, 0.5849], ["Cl", "2i", 0.2154, 0.1319, 0.9268], ["Cl", "2i", 0.423, 0.4318, 0.282]], "relaxed_in": "r²SCAN+rVV10", "starting_structure": "a measured one from the Crystallography Open Database"}, "values": {"sites": {"C1": {"Vzz_1e21_V_per_m2": 3.66, "asymmetry": 0.37}, "C2": {"Vzz_1e21_V_per_m2": 3.49, "asymmetry": 0.4}, "C3": {"Vzz_1e21_V_per_m2": 3.54, "asymmetry": 0.46}, "C4": {"Vzz_1e21_V_per_m2": 3.74, "asymmetry": 0.42}, "C5": {"Vzz_1e21_V_per_m2": 3.87, "asymmetry": 0.31}, "C6": {"Vzz_1e21_V_per_m2": 3.85, "asymmetry": 0.39}, "H1": {"Vzz_1e21_V_per_m2": 3.52, "asymmetry": 0.09, "isotope": "2H", "quadrupole_coupling_size_MHz": 0.244, "highest_NQR_line_MHz": 0.188}, "H2": {"Vzz_1e21_V_per_m2": 2.7, "asymmetry": 0.04, "isotope": "2H", "quadrupole_coupling_size_MHz": 0.187, "highest_NQR_line_MHz": 0.142}, "H3": {"Vzz_1e21_V_per_m2": 2.57, "asymmetry": 0.07, "isotope": "2H", "quadrupole_coupling_size_MHz": 0.178, "highest_NQR_line_MHz": 0.137}, "H4": {"Vzz_1e21_V_per_m2": 2.58, "asymmetry": 0.11, "isotope": "2H", "quadrupole_coupling_size_MHz": 0.179, "highest_NQR_line_MHz": 0.139}, "H5": {"Vzz_1e21_V_per_m2": 1.87, "asymmetry": 0.05, "isotope": "2H", "quadrupole_coupling_size_MHz": 0.129, "highest_NQR_line_MHz": 0.098}, "H6": {"Vzz_1e21_V_per_m2": 2.63, "asymmetry": 0.06, "isotope": "2H", "quadrupole_coupling_size_MHz": 0.182, "highest_NQR_line_MHz": 0.139}, "H7": {"Vzz_1e21_V_per_m2": 2.42, "asymmetry": 0.08, "isotope": "2H", "quadrupole_coupling_size_MHz": 0.168, "highest_NQR_line_MHz": 0.129}, "H8": {"Vzz_1e21_V_per_m2": 2.2, "asymmetry": 0.1, "isotope": "2H", "quadrupole_coupling_size_MHz": 0.152, "highest_NQR_line_MHz": 0.118}, "H9": {"Vzz_1e21_V_per_m2": 3.16, "asymmetry": 0.1, "isotope": "2H", "quadrupole_coupling_size_MHz": 0.218, "highest_NQR_line_MHz": 0.169}, "H10": {"Vzz_1e21_V_per_m2": 2.56, "asymmetry": 0.1, "isotope": "2H", "quadrupole_coupling_size_MHz": 0.177, "highest_NQR_line_MHz": 0.137}, "H11": {"Vzz_1e21_V_per_m2": 2.67, "asymmetry": 0.07, "isotope": "2H", "quadrupole_coupling_size_MHz": 0.184, "highest_NQR_line_MHz": 0.141}, "H12": {"Vzz_1e21_V_per_m2": 2.54, "asymmetry": 0.06, "isotope": "2H", "quadrupole_coupling_size_MHz": 0.175, "highest_NQR_line_MHz": 0.134}, "H13": {"Vzz_1e21_V_per_m2": 2.5, "asymmetry": 0.09, "isotope": "2H", "quadrupole_coupling_size_MHz": 0.173, "highest_NQR_line_MHz": 0.134}, "H14": {"Vzz_1e21_V_per_m2": 2.3, "asymmetry": 0.06, "isotope": "2H", "quadrupole_coupling_size_MHz": 0.159, "highest_NQR_line_MHz": 0.122}, "H15": {"Vzz_1e21_V_per_m2": 3.6, "asymmetry": 0.13, "isotope": "2H", "quadrupole_coupling_size_MHz": 0.249, "highest_NQR_line_MHz": 0.195}, "H16": {"Vzz_1e21_V_per_m2": 2.34, "asymmetry": 0.06, "isotope": "2H", "quadrupole_coupling_size_MHz": 0.161, "highest_NQR_line_MHz": 0.124}, "H17": {"Vzz_1e21_V_per_m2": 2.69, "asymmetry": 0.07, "isotope": "2H", "quadrupole_coupling_size_MHz": 0.186, "highest_NQR_line_MHz": 0.143}, "H18": {"Vzz_1e21_V_per_m2": 2.55, "asymmetry": 0.07, "isotope": "2H", "quadrupole_coupling_size_MHz": 0.176, "highest_NQR_line_MHz": 0.135}, "H19": {"Vzz_1e21_V_per_m2": 3.86, "asymmetry": 0.12, "isotope": "2H", "quadrupole_coupling_size_MHz": 0.267, "highest_NQR_line_MHz": 0.208}, "H20": {"Vzz_1e21_V_per_m2": 2.69, "asymmetry": 0.07, "isotope": "2H", "quadrupole_coupling_size_MHz": 0.186, "highest_NQR_line_MHz": 0.143}, "H21": {"Vzz_1e21_V_per_m2": 2.61, "asymmetry": 0.07, "isotope": "2H", "quadrupole_coupling_size_MHz": 0.18, "highest_NQR_line_MHz": 0.138}, "H22": {"Vzz_1e21_V_per_m2": 2.55, "asymmetry": 0.09, "isotope": "2H", "quadrupole_coupling_size_MHz": 0.176, "highest_NQR_line_MHz": 0.136}, "O1": {"Vzz_1e21_V_per_m2": -12.0, "asymmetry": 0.91, "isotope": "17O", "quadrupole_coupling_size_MHz": 7.43, "highest_NQR_line_MHz": 1.99}, "O2": {"Vzz_1e21_V_per_m2": -14.5, "asymmetry": 0.75, "isotope": "17O", "quadrupole_coupling_size_MHz": 8.96, "highest_NQR_line_MHz": 2.47}, "N1": {"Vzz_1e21_V_per_m2": 2.52, "asymmetry": 0.88, "isotope": "14N", "quadrupole_coupling_size_MHz": 1.24, "highest_NQR_line_MHz": 1.21}, "N2": {"Vzz_1e21_V_per_m2": 3.59, "asymmetry": 0.88, "isotope": "14N", "quadrupole_coupling_size_MHz": 1.77, "highest_NQR_line_MHz": 1.72}, "N3": {"Vzz_1e21_V_per_m2": -2.69, "asymmetry": 0.99, "isotope": "14N", "quadrupole_coupling_size_MHz": 1.33, "highest_NQR_line_MHz": 1.33}, "Cl1": {"Vzz_1e21_V_per_m2": 2.68, "asymmetry": 0.45, "Vzz_axis": "towards a neighbouring H", "isotope": "35Cl", "quadrupole_coupling_size_MHz": 5.29, "highest_NQR_line_MHz": 2.73}, "Cl2": {"Vzz_1e21_V_per_m2": 2.12, "asymmetry": 0.31, "Vzz_axis": "at 48° to the line to its nearest atom, an H", "isotope": "35Cl", "quadrupole_coupling_size_MHz": 4.2, "highest_NQR_line_MHz": 2.13}, "Cl3": {"Vzz_1e21_V_per_m2": 2.42, "asymmetry": 0.56, "Vzz_axis": "at 45° to the line to its nearest atom, an H", "isotope": "35Cl", "quadrupole_coupling_size_MHz": 4.79, "highest_NQR_line_MHz": 2.52}}}, "ground_state": {"method": "r²SCAN+rVV10", "program": "dft", "energy_above_hull_meV_per_atom": 110, "magnetic_order": "none"}, "notes_on_the_results": {"notes": ["By Löwdin's projections, Cl1's p orbital along the axis of Vzz holds 1.86 electrons, and the two across it 1.92 each on average; Cl2's p orbital along the axis of Vzz holds 1.86 electrons, and the two across it 1.91 each on average; Cl3's p orbital along the axis of Vzz holds 1.85 electrons, and the two across it 1.91 each on average. These counts move charge from anions to cations, so they compare only between sites with like neighbours, and to about 0.03 electron. In our tests an imbalance of under 0.2 electron followed the gradient poorly.", "Where the asymmetry is near 1, Vzz's sign and axis say little."]}, "run_times": {"this_property": ["r²SCAN+rVV10 single point with electric field gradients (72 atoms, 60 k-points): 22 s on 16 vCPUs (AMD EPYC).", "r²SCAN+rVV10 single point (72 atoms, 60 k-points): 40 s on 16 vCPUs (AMD EPYC).", "Together these used 17 vCPU-minutes."]}}